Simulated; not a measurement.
{"formula": "Zr3AuAl3Si2", "space_group": "P-62m", "property": "electric field gradients and quadrupole couplings", "method": {"name": "r²SCAN", "program": "dft", "known_error": "These runs use's own PAW data, which differ from the ground state's."}, "notes": ["The gradients are for atoms at rest. Vzz is the tensor's principal value of largest size. A coupling is the size of eQVzz/h, for the isotope's tabulated quadrupole moment Q (Stone, IAEA, INDC(NDS)-0833, 2021).", "Spin–orbit coupling is left out, which can move the gradients at and beside Au. In our tests it moved some heavy elements' by next to nothing, and Bi's in Bi₂Se₃ by over half."], "caution": "Some of these results are doubtful; see the notes after them.", "values": {"sites": {"Zr": {"Vzz_1e21_V_per_m2": 1.04, "asymmetry": 0.11, "isotope": "91Zr", "quadrupole_coupling_size_MHz": 4.42, "highest_NQR_line_MHz": 1.32}, "Au": {"Vzz_1e21_V_per_m2": -2.74, "asymmetry": 0.0, "Vzz_axis": "along c", "isotope": "197Au", "quadrupole_coupling_size_MHz": 36.3, "highest_NQR_line_MHz": 18.2}, "Al": {"Vzz_1e21_V_per_m2": -0.9, "asymmetry": 0.42, "isotope": "27Al", "quadrupole_coupling_size_MHz": 3.19, "highest_NQR_line_MHz": 0.926}, "Si": {"Vzz_1e21_V_per_m2": -2.27, "asymmetry": 0.0}}}, "structure": {"cell": {"a": 6.87, "c": 3.821}, "sites": [["Zr", "3f", 0.4048, 0, 0], ["Au", "1a", 0, 0, 0], ["Al", "3g", 0.7399, 0, 0.5], ["Si", "2d", "1/3", "2/3", 0.5]], "relaxed_in": "r²SCAN", "starting_structure": "a calculated one from the Alexandria database"}, "ground_state": {"method": "r²SCAN", "program": "dft", "energy_above_hull_meV_per_atom": 96, "magnetic_order": "none"}, "notes_on_the_results": {"notes": ["By Löwdin's projections in the DFT code, Au's d orbitals hold 9.49 electrons, and dxy + dx²−y² − (dxz + dyz)/2 − dz² is −0.02, with z along the axis of Vzz. These counts move charge from anions to cations, so they compare only between sites with like neighbours, and to about 0.03 electron. A positive imbalance makes Vzz more positive, but uneven p orbitals, which aren't counted, often outweigh it.", "The gradient at Au is less sure than the known error says. Those of linear gold(I) were 11 to 38% too small, and those of square-planar gold(III) up to 1.9 mm/s off, most of all where the measured one is near zero.", "At Zr, Al and Si, a coarser mesh of k-points may change the gradient by up to a quarter, or by 0.04 × 10²¹ V/m² where it is small."]}, "run_times": {"this_property": ["r²SCAN single point with electric field gradients (9 atoms, 3,024 k-points): 98 s on 4 vCPUs (Intel Xeon).", "r²SCAN single point with electric field gradients on a coarser k-mesh as a check (9 atoms, 1,700 k-points): 28 s on 4 vCPUs (Intel Xeon).", "r²SCAN single point (9 atoms, 637 k-points, spin-polarised): 98 s on 4 vCPUs (Intel Xeon).", "Together these used 15 vCPU-minutes."]}}